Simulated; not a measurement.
{"formula": "K3Al2Sb3", "space_group": "Cmcm", "property": "Mössbauer parameters", "of": {"nucleus": "121Sb"}, "method": {"name": "r²SCAN+rVV10", "program": "dft", "known_error": "In our tests its isomer shifts missed 16 measured ones by 0.5 mm/s on average, and its quadrupole couplings missed 83 measured ones of various elements, three of them Sb's, by 10% in the median."}, "notes": ["The parameters are for atoms at rest. Velocities are for the γ ray of 37.13 keV. The coupling is eQVzz, for the ground level's tabulated quadrupole moment Q of −543 mb (Stone, IAEA, INDC(NDS)-0833, 2021). A site's number counts its element's sites in the structure's order.", "The isomer shift is against InSb, from the density at the nucleus by a straight line that is fitted to the measured shifts of 16 sites. In our tests that line put InSb itself at +0.47 mm/s, and not at zero. How well it ranks similar crystals hasn't been tested.", "Spin–orbit coupling is left out, which can move the gradients at and beside Sb. In our tests it moved some heavy elements' by next to nothing, and Bi's in Bi₂Se₃ by over half.", "The remaining notes are on the crystal's structure and ground state.", "Without spin–orbit coupling, a narrow gap in r²SCAN+rVV10 of a compound of Sb, Te, Hg or Tl can be too wide as well as too narrow."], "structure": {"cell": {"a": 20.839, "b": 7.763, "c": 6.705}, "sites": [["K", "4c", 0, 0.1378, 0.25], ["K", "8g", 0.1794, 0.8251, 0.25], ["Al", "8e", 0.4179, 0, 0], ["Sb", "4c", 0, 0.6894, 0.25], ["Sb", "8g", 0.1507, 0.3091, 0.25]], "relaxed_in": "r²SCAN+rVV10", "starting_structure": "a guess, made by putting other elements into another crystal's structure, and relaxing or resizing it with learned potentials"}, "values": {"sites": {"Sb1": {"isomer_shift_mm_per_s": 0.6, "quadrupole_coupling_mm_per_s": 3.91, "Vzz_1e21_V_per_m2": -8.92, "asymmetry": 0.61, "Vzz_axis": "along b"}, "Sb2": {"isomer_shift_mm_per_s": 0.62, "quadrupole_coupling_mm_per_s": 6.72, "Vzz_1e21_V_per_m2": -15.3, "asymmetry": 0.38, "Vzz_axis": "at 86° to its shortest bond (to Al)"}}, "mean_isomer_shift_mm_per_s": 0.61}, "ground_state": {"method": "r²SCAN+rVV10", "program": "dft", "energy_above_hull_meV_per_atom": 0, "magnetic_order": "none"}, "notes_on_the_results": {"notes": ["By Löwdin's projections, Sb1's valence shell holds 1.56 s and 3.93 p electrons, of which the p orbital along the axis of Vzz holds 1.45 electrons, and the two across it 1.24 each on average; Sb2's valence shell holds 1.60 s and 4.14 p electrons, of which the p orbital along the axis of Vzz holds 1.59 electrons, and the two across it 1.28 each on average. These counts move charge from anions to cations, so they compare only between sites with like neighbours, and to about 0.03 electron. In our tests such counts followed large changes of a gradient, but not always those of about 10%. In a few test crystals an s electron was worth about −19 mm/s of shift, and a p electron +1.", "The remaining notes are on the crystal's structure and ground state.", "The crystal's relaxation began in space group P2_1/m with 16 atoms in the primitive cell, and ended within 0.03 Å of the higher symmetry of space group Cmcm."]}, "run_times": {"this_property": ["r²SCAN+rVV10 single point with electric field gradients (16 atoms, 72 k-points): 14 s on 16 vCPUs (Intel Xeon).", "r²SCAN+rVV10 single point (16 atoms, 72 k-points): 21 s on 16 vCPUs (Intel Xeon).", "Together these used 9.3 vCPU-minutes."]}}